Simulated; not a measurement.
{"formula": "SmScO3", "space_group": "Pnma", "property": "the gap and the moments in a hybrid functional", "method": {"name": "a hybrid functional, starting from the crystal as relaxed in r²SCAN", "program": "dft", "settings": {"hybrid": "r2SCANh"}, "run_in": "r²SCANh", "as_run": ["The DFT code calculated the crystal as relaxed in r²SCAN, with no atom moved, in r²SCANh, which has 10% exact exchange at every range, with the rest of exchange and correlation from r²SCAN."], "in_general": "Bands and any moments are made self-consistent in the hybrid from the ground state's magnetic order, with atoms held and without spin–orbit coupling. The less a crystal screens, the more exact exchange it needs. In our tests against 125 nonmagnetic solids' measured gaps, HSE06 was mostly nearer where PBE0 gave under 5 eV, which averaged 0.5 too wide. PBE0 was nearer above. Beyond 6.5 eV both fell short. The DFT code gives the levels and the moments, and our own scripts find the band edges among them.", "caveats": ["The 4f electrons of Sm are held in the core, so these bands lack their levels, some of which may really lie inside a gap.", "Our PAW files hold the 4f electrons of Sm in the core, as those of a trivalent ion, so its 4f moments and levels are left out unless a method treats that shell by name."]}, "notes": ["The DFT code calculated the crystal as relaxed in r²SCAN, with no atom moved, in r²SCANh, which has 10% exact exchange at every range, with the rest of exchange and correlation from r²SCAN.", "The 4f electrons of Sm are held in the core, so these bands lack their levels, some of which may really lie inside a gap."], "structure": {"cell": {"a": 5.774, "b": 7.966, "c": 5.513}, "sites": [["Sm", "4c", 0.0603, 0.25, 0.4825], ["Sc", "4a", 0, 0, 0], ["O", "4c", 0.4542, 0.25, 0.6167], ["O", "8d", 0.1971, 0.5612, 0.6952]], "relaxed_in": "r²SCAN", "starting_structure": "a measured one from the Crystallography Open Database"}, "values": {"band_gap_by_r²SCANh_in_eV": 5.93}, "notes_on_the_results": {"notes": ["Band gap (r²SCANh): 5.93 eV, direct, at Γ. r²SCAN's own gap is 4.99 eV, and direct."]}, "run_times": {"this_calculation": ["r²SCANh single point with band energies (20 atoms, 24 k-points, bands at 4 k-points): 54 s on 16 vCPUs (AMD EPYC)."]}}